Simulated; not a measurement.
{"formula": "CsNiGaF6", "space_group": "P312", "property": "magnetic ground state among collinear orders", "method": {"name": "r²SCAN+U (U = 2.4 eV on Ni)", "program": "dft", "known_error": "On oxides and halides with a U in our tests, it told rightly whether a magnet has a net moment or is an antiferromagnet in 158 of 184, missed measured ordered moments by 0.3 μB on average, and gave an order to 10 of 11 that really have none. Its competing phases and elements may have used any of our builds. Put on one zero, their energies agreed within 0.13 meV per atom in nine of ten, but about one magnetic run in fifty ended in another state."}, "notes": ["The moments are spins alone, and a site's is that within a sphere whose radius is about 0.4 of its atom's shortest bond.", "In our tests on five chlorides and bromides, the gap in r²SCAN with a U was up to 1.5 eV too narrow. We have tested no fluoride, whose gap may be several eV too narrow."], "caution": "Some of these results are doubtful; see the notes after them.", "structure": {"cell": {"a": 5.235, "c": 6.569}, "sites": [["Cs", "1a", 0, 0, 0], ["Ni", "1d", "1/3", "2/3", 0.5], ["Ga", "1f", "2/3", "1/3", 0.5], ["F", "6l", 0.3873, 0.016, 0.6635]], "relaxed_in": "r²SCAN+U (U = 2.4 eV on Ni)", "starting_structure": "a calculated one from the Alexandria database"}, "values": {"magnetic_order": "ferromagnetic", "kind_of_order_is_decided_in_this_method": false, "net_moment_μB_per_formula_unit": 2.0, "magnetisation_T": 0.15, "site_moments_μB": {"Ni": 1.75}, "list_of_orders": [{"order": "spins opposed in 2/3 of the Ni–Ni pairs at 5.23 Å and all at 6.57 Å", "energy_meV_per_magnetic_atom": -0.2}, {"order": "spins opposed in 2/3 of the Ni–Ni pairs at 5.23 Å and none at 6.57 Å", "energy_meV_per_magnetic_atom": -0.2}, {"order": "spins opposed in none of the Ni–Ni pairs at 5.23 Å and all at 6.57 Å", "energy_meV_per_magnetic_atom": 0.0}, {"order": "parallel spins", "energy_meV_per_magnetic_atom": 0}]}, "ground_state": {"method": "r²SCAN+U", "program": "dft", "energy_above_hull_meV_per_atom": 39}, "notes_on_the_results": {"notes": ["By their coarse meshes of k-points, the list's energies can be several meV off.", "The lowest orders that were compared lie within 1 meV per magnetic atom of each other, so in this method the crystal would order only below about 10 K, if at all, unless other pairs of spins couple more strongly.", "The crystal lies 39 meV per atom above another structure of this formula, one from the Materials Project in space group Imma.", "The magnetic order is undecided, since the lowest states are too close to rank with confidence. One of them has opposed spins and no net moment, and the values are for another.", "No state is clearly lower than this one, of those found from five collinear starts. The list's distances and energies, per Ni, are from rougher runs with fewer k-points, on the structure relaxed from parallel spins. With the full k-points, and relaxed only where that promised a gain, the best other state lies 0.2 meV per Ni lower. That is so slight that parallel spins are shown by convention. The list leaves out the state without moments, which lies at +3116."]}}